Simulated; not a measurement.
{"formula": "AlNbO4", "space_group": "C2/m", "property": "Seebeck coefficient against doping and temperature", "of": {"carriers": "holes"}, "method": {"name": "Boltzmann equation at a constant relaxation time, on HSE06's bands with spin–orbit coupling, as our own script fitted them to its levels and r²SCAN's", "program": "The DFT code and BoltzTraP2 26.3.1", "known_error": "In our only tests with gaps over 1 eV in r²SCAN, on three oxides and TiCoSb, whose gaps reach 2.2 eV, it fell short of all 14 measured coefficients, typically by a third. Our checks add no k-points between the lines that a note describes, so a value can occasionally be off by several times what they show, above all where many bands cross near an edge, as in a supercell."}, "notes": ["Each mass is that of one parabolic band with as many holes and the same conductivity or Seebeck coefficient.", "The values without an axis are for grains of all orientations side by side. In so low a symmetry the axes are the conductivity's principal ones, which are found anew at each doping and temperature.", "While one sign of carrier conducts, the coefficient depends on how the relaxation time changes with energy, and not on its length. The second set of values has scattering in proportion to the density of states, which in doped crystals missed measurements by more, nearly always falling short, and sometimes had the wrong sign.", "The highest power factor is sought among the dopings of 10¹⁷ to 10²¹ per cm³ that give the coefficient the carriers' own sign, and leave the Fermi level within 0.5 eV of the gap.", "Doping only moves the Fermi level in the static crystal's bands, which is crude at 10²¹ per cm³. Phonon drag and polarons are left out, and whether the crystal can be so doped or so heated isn't calculated.", "The remaining notes are on the crystal's structure and ground state.", "A crystal with this formula and space group has been made, but this one began from another, predicted structure, and needn't have the same arrangement of atoms.", "In a wide-gap oxide of Ti, V, Nb, Ta, Mo or W, the gap in r²SCAN is typically 0 to 15% below the measured edge of absorption, by our tests."], "caution": "Some of these results are doubtful; see the notes after them.", "values": {"net_doping_per_cm3": [1e+18, 1e+19, 1e+20, 1e+21], "seebeck_coefficient_microvolt_per_K": {"300 K": [720, 522, 324, 127], "600 K": [768, 570, 371, 170], "900 K": [791, 592, 394, 192]}, "seebeck_coefficient_with_scattering_by_density_of_states_microvolt_per_K": {"300 K": [696, 498, 300, 108], "600 K": [763, 564, 366, 171], "900 K": [793, 594, 396, 197]}, "seebeck_coefficient_by_axis_microvolt_per_K": {"best conducting": {"300 K": [715, 517, 318, 122], "600 K": [769, 571, 372, 174], "900 K": [797, 598, 400, 200]}, "second": {"300 K": [727, 529, 330, 132], "600 K": [764, 566, 367, 164], "900 K": [781, 583, 384, 180]}, "third": {"300 K": [707, 509, 314, 145], "600 K": [788, 590, 392, 198], "900 K": [815, 616, 418, 218]}}, "conductivity_over_relaxation_time_1e18_per_ohm_m_s": {"300 K": [0.0035, 0.035, 0.34, 2.9], "600 K": [0.0022, 0.022, 0.21, 1.9], "900 K": [0.0016, 0.016, 0.15, 1.4]}, "conductivity_over_relaxation_time_by_axis_1e18_per_ohm_m_s": {"best conducting": {"300 K": [0.0055, 0.055, 0.54, 4.4], "600 K": [0.0033, 0.033, 0.33, 2.9], "900 K": [0.0024, 0.024, 0.24, 2.2]}, "second": {"300 K": [0.0045, 0.045, 0.45, 3.9], "600 K": [0.0029, 0.029, 0.28, 2.5], "900 K": [0.002, 0.02, 0.2, 1.8]}, "third": {"300 K": [0.00044, 0.0044, 0.042, 0.33], "600 K": [0.00029, 0.0029, 0.029, 0.26], "900 K": [0.00023, 0.0023, 0.023, 0.22]}}, "fermi_level_below_the_valence_band_top_eV": {"300 K": [-0.17, -0.11, -0.05, 0.03], "600 K": [-0.38, -0.26, -0.14, -0.01], "900 K": [-0.61, -0.43, -0.25, -0.07]}, "conductivity_mass_in_electron_masses": {"300 K": [8.1, 8.1, 8.2, 9.8], "600 K": [13, 13, 13, 15], "900 K": [18, 18, 18, 20]}, "seebeck_mass_in_electron_masses": {"300 K": [5.8, 5.8, 5.7, 4.9], "600 K": [4.2, 4.2, 4.1, 3.7], "900 K": [3.3, 3.3, 3.3, 3.0]}, "highest_power_factor_over_relaxation_time_1e10_W_per_m_K2_s": {"300 K": 5.5, "600 K": 5.6, "900 K": 5.2}, "doping_at_that_power_factor_per_cm3": {"300 K": 5e+20, "600 K": 7e+20, "900 K": 9e+20}, "seebeck_coefficient_at_that_power_factor_microvolt_per_K": {"300 K": 189, "600 K": 197, "900 K": 199}, "gap_of_these_bands_eV": 4.5}, "structure": {"cell": {"a": 12.052, "b": 3.76, "c": 13.015, "beta": 106.65}, "sites": [["Al", "4i", 0.0946, 0, 0.3439], ["Al", "4i", 0.195, 0, 0.1537], ["Nb", "4i", 0.1074, 0, 0.8655], ["Nb", "4i", 0.1979, 0, 0.6347], ["O", "4i", 0.0573, 0, 0.188], ["O", "4i", 0.0621, 0, 0.683], ["O", "4i", 0.1332, 0, 0.0086], ["O", "4i", 0.1379, 0, 0.4924], ["O", "4i", 0.258, 0, 0.3223], ["O", "4i", 0.269, 0, 0.8289], ["O", "4i", 0.3522, 0, 0.1469], ["O", "4i", 0.3693, 0, 0.6525]], "relaxed_in": "r²SCAN", "starting_structure": "a calculated one from the Materials Project"}, "ground_state": {"method": "r²SCAN", "program": "dft", "energy_above_hull_meV_per_atom": 39, "magnetic_order": "none"}, "notes_on_the_results": {"notes": ["The holes are so heavy that they may hop rather than move in bands, which the calculation assumes.", "The bands are r²SCAN's, corrected by a fit to HSE06's own levels at 39 k-points. Near the edges the fit misses a point that is left out of it by about 2 meV, on average.", "The bands have a gap of 4.50 eV.", "The sums count the calculated bands' states within 1.2 eV of the band edges, with BoltzTraP2's limit on the Fermi function's argument (fd._FD_XMAX) set to 60. For the second set, our script finds the mean squared velocity at each energy in bins of 0.005 meV, on up to eight randomly shifted k-meshes.", "BoltzTraP2 interpolated the bands from 1,025 k-points that symmetry leaves distinct, and misses further points near the edges by about 1 meV. The crystal's lattice planes lie up to 12.5 Å apart, so each k-point near a band edge was put on a line of 16 across the zone, at right angles to those planes. As a check, the sums were repeated with lines of half as many, and with a Fourier series that is smoother from one line to the next, each time with other random shifts. That changes the given tables of Seebeck coefficients and conductivities by 1% or less, with a coefficient's size taken as at least 86 μV/K and at most 500.", "The remaining notes are on the crystal's structure and ground state.", "The crystal lies 39 meV per atom above another structure of this formula, one from the Materials Project in space group C2/m too but with its atoms arranged differently."]}, "run_times": {"this_property": ["r²SCAN+SOC single point with band energies, 4 runs (24 atoms, 36 k-points): from 16 s (bands at 8 k-points) to 70 s (bands at 80 k-points) on 16 vCPUs (Intel Xeon), summing to 2.4 min.", "Gaussian-process model of a hybrid's correction to the bands, 3 runs: 2 s each on 4 vCPUs (AMD EPYC), summing to 6 s.", "HSE06+SOC single point with band energies, 4 runs (24 atoms, 25 k-points, light settings): from 90 s (bands at 6 k-points) to 1.9 min (bands at 9 k-points) on 32 vCPUs (Intel Xeon), summing to 6.8 min.", "r²SCAN+SOC single point with band energies, 11 runs (24 atoms, 36 k-points): from 28 s to 2.8 min (both of those: bands at 85 k-points) on 16 vCPUs (Intel Xeon), summing to 16 min.", "BoltzTraP2, band interpolation and Boltzmann transport, 3 runs (24 atoms, 15 bands): from 17 s (517 irreducible k-points) to 39 s (1,025 irreducible k-points) on 4 vCPUs (AMD EPYC), summing to 93 s.", "Together these used 8.6 vCPU-hours."]}}